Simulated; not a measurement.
{"formula": "AgCrO2F2", "space_group": "P2_1/m", "property": "band gap and magnetic moments under pressure", "method": {"name": "r²SCAN+U (U = 1 eV on Cr), from cells of slightly less and more volume with the shape and atoms relaxed, at 0 K", "program": "dft", "known_error": "In our tests of r²SCAN on nine mostly stiff crystals without moments, the gap's dE/d ln V was on average 1.0 eV from the measured one and its dE/dP 7 meV per GPa, though a soft crystal's error per GPa can be many times that, and those tests say nothing of a magnet's slopes."}, "notes": ["The remaining notes are on the crystal's structure and ground state.", "r²SCAN+U can choose the wrong magnetic order, or give one to a crystal that really has none."], "caution": "Some of these results are doubtful; see the notes after them.", "structure": {"cell": {"a": 6.669, "b": 3.581, "c": 6.906, "beta": 115.11}, "sites": [["Ag", "2e", 0.1673, 0.25, 0.2524], ["Cr", "2e", 0.3581, 0.25, 0.8021], ["O", "2e", 0.1726, 0.25, 0.5607], ["O", "2e", 0.5861, 0.25, 0.1242], ["F", "2e", 0.1251, 0.25, 0.9021], ["F", "2e", 0.5939, 0.25, 0.7197]], "relaxed_in": "r²SCAN+U (U = 1 eV on Cr)", "starting_structure": "a calculated one from the Open Quantum Materials Database"}, "values": {"gap_slope_with_pressure_meV_per_GPa": -2.4, "gap_slope_with_log_volume_eV": 0.17, "least_direct_gap_slope_with_log_volume_eV": 0.17, "log_moment_slope_with_log_volume": -1.55, "hydrostatic_bulk_modulus_GPa": 70.7}, "ground_state": {"method": "r²SCAN+U", "program": "dft", "energy_above_hull_meV_per_atom": 95, "band_gap_eV": 0.83, "magnetic_order": "antiferromagnetic"}, "notes_on_the_results": {"notes": ["With 2% less and more volume (steps of 0.02 in ln V), and the shape and atoms relaxed, in the same magnetic order, the pressure changes by +1.52 and −1.30 GPa, which is a bulk modulus of 70.7 GPa. Each 1% of volume changes a by 0.49%, b by 0.05% and c by 0.38%, and the angles too.", "The r²SCAN+U gap changes by 0 meV when squeezed and by +7 meV when stretched, so dE/d ln V is 0.17 eV and dE/dP is −2.4 meV per GPa. The two sides differ, so that slope is rough.", "The gap stays direct, so the least direct gap has nearly the same slope.", "The integral of the spin density's size, which is 0.35 μB per atom, changes by +2.95% when squeezed and by −3.26% when stretched, so d ln m/d ln V is −1.55.", "A slope of under 1 eV in the volume is within the method's error, so even its sign is unsure.", "The remaining notes are on the crystal's structure and ground state.", "In its magnetic order, a distortion shifts atoms by up to 0.01 Å, which is averaged out in the structure that is given.", "In our tests on oxides of tetravalent or pentavalent Cr, so narrow a gap in r²SCAN with a U was typically a quarter of HSE06's. So it may be several times too narrow, though the only one that we could set against measurement was too wide."]}, "run_times": {"this_property": ["r²SCAN+U relaxation in a fixed cell, 11 runs (24 atoms, 150 k-points, spin-polarised): from 34 s (2 steps) to 2.7 min (4 steps) on 16 vCPUs, summing to 16 min.", "r²SCAN+U single point with band energies, 3 runs (24 atoms, 150 k-points, bands at 37 k-points, spin-polarised): 20 to 40 s each on 16 vCPUs, summing to 80 s.", "Together these used 4.5 vCPU-hours."]}}